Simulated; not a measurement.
{"formula": "Y3Co8Zn", "space_group": "R3m", "property": "relaxed structure and formation energy", "method": {"name": "r²SCAN", "program": "dft", "known_error": "On magnetic metals in our tests, it missed measured formation enthalpies by 0.08 eV per atom and volumes by 2% on average. Its competing phases and elements may have used any of our builds. Put on one zero, their energies agreed within 0.13 meV per atom in nine of ten, but about one magnetic run in fifty ended in another state."}, "notes": ["A learned potential took the relaxation's first steps, and DFT finished it. No distortion of lower symmetry was looked for, except any that an order of spins or orbitals brings, so the crystal may be unstable against one.", "The hull is built from a list of measured and predicted phases of these elements, in the same method. Most of those were relaxed by a learned potential and then loosely by DFT, which in a few left the potential's cell as it was.", "In our tests the cohesive energies of 22 transition metals missed by 0.4 eV per atom on average, and a compound carries its elements' errors in proportion.", "The states at the Fermi level are averaged over about 0.1 eV.", "A label such as Y1 counts that element's sites, in the structure's order.", "The formation energy is relative to hcp Y (ferromagnetic in r²SCAN, unlike the real metal; the moments lower that metal by about 40 meV per Y atom), ferromagnetic fcc Co (lower in r²SCAN than its usual form) and hcp Zn.", "Our list of phases has no other structure of this formula, so none was compared.", "r²SCAN puts the magnetic metals Cr, Fe and Co too low in energy beside many of their compounds, so one that has been made can seem unstable, most of all where that element is among its competing phases. In our tests, the formation energies of CoSb, Co₂P, Zr₂Co, HfCo₂, FeGe, FeSi and Cr₃Si lay about 0.1 to 0.2 eV per atom above measured ones, but those of Pt's alloys with Cr or Fe (CrPt₃, FePt, FePt₃ and Fe₃Pt) lay about as far below.", "r²SCAN can give a metal moments that are too large, or that the real one lacks, and can choose the wrong order."], "structure": {"cell": {"a": 5.003, "c": 24.456}, "sites": [["Y", "3a", 0, 0, 0], ["Y", "3a", 0, 0, 0.1295], ["Y", "3a", 0, 0, 0.512], ["Co", "3a", 0, 0, 0.3137], ["Co", "3a", 0, 0, 0.8166], ["Co", "9b", 0.162, 0.838, 0.902], ["Co", "9b", 0.1671, 0.8329, 0.3975], ["Zn", "3a", 0, 0, 0.6333]], "relaxed_in": "r²SCAN", "before_relaxation": {"source": "a calculated one from the Alexandria database", "space_group": "R3m", "cell": {"a": 4.995, "c": 24.544}, "sites": [["Y", "3a", 0, 0, 0], ["Y", "3a", 0, 0, 0.1284], ["Y", "3a", 0, 0, 0.511], ["Co", "3a", 0, 0, 0.3159], ["Co", "3a", 0, 0, 0.8167], ["Co", "9b", 0.1661, 0.8339, 0.9018], ["Co", "9b", 0.1683, 0.8317, 0.3981], ["Zn", "3a", 0, 0, 0.6325]]}}, "values": {"formation_energy_eV_per_atom": -0.081, "energy_above_hull_meV_per_atom": 85, "cohesive_energy_eV_per_atom": 4.39, "band_gap_eV": 0.0, "states_at_fermi_level_per_eV_per_atom": 0.89, "unenhanced_sommerfeld_coefficient_mJ_per_K2_per_mol_of_atoms": 2.1, "density_g_per_cm3": 7.55, "volume_Å3_per_atom": 14.73, "magnetic_order": "ferromagnetic", "kind_of_order_is_decided_in_this_method": true, "net_moment_μB_per_formula_unit": 10.2, "dimensions_of_bonding": 3, "is_polar": true, "nearest_neighbours_Å": {"Co–Co": 2.43, "Y–Co": 2.78, "Co–Zn": 2.79}, "neighbours": {"Y1": "12 Co (3 at 2.78, 3 at 2.93 and 6 at 2.95 Å), 3 Zn at 3.00 Å and 1 Y at 3.17 Å", "Y2": "12 Co (3 at 2.93, 6 at 2.97 and 3 at 2.98 Å) and 4 Y (3 at 3.13 and 1 at 3.17 Å)", "Y3": "12 Co (6 at 2.86, 3 at 2.97 and 3 at 3.15 Å), 1 Zn at 2.97 Å and 3 Y at 3.13 Å", "Co1": "6 Co (3 at 2.43 and 3 at 2.51 Å), 3 Zn at 2.91 Å and 3 Y at 2.93 Å [icosahedron]", "Co2": "6 Co (3 at 2.52 and 3 at 2.55 Å) and 6 Y (3 at 2.93 and 3 at 2.97 Å) [icosahedron]", "Co3": "6 Co (3 at 2.43, 1 at 2.52 and 2 at 2.57 Å), 4 Y (1 at 2.78, 2 at 2.86 and 1 at 2.98 Å) and 2 Zn at 2.96 Å [icosahedron]", "Co4": "6 Co (2 at 2.50, 3 at 2.51 and 1 at 2.55 Å), 1 Zn at 2.79 Å and 5 Y (2 at 2.95, 2 at 2.97 and 1 at 3.15 Å) [icosahedron]", "Zn": "12 Co (3 at 2.79, 3 at 2.91 and 6 at 2.96 Å) and 4 Y (1 at 2.97 and 3 at 3.00 Å)"}, "lowest_mixture_of_other_formulas": [{"formula": "Y3Co8", "space_group": "Im-3m", "share_of_atoms": 0.715, "formation_energy_eV_per_atom": -0.14, "structure_is_by_analogy": true}, {"formula": "YCo11", "space_group": "I4_1/amd", "share_of_atoms": 0.16, "formation_energy_eV_per_atom": -0.06, "structure_is_from": "our own calculations"}, {"formula": "YZn2", "space_group": "Imma", "share_of_atoms": 0.125, "formation_energy_eV_per_atom": -0.453, "structure_is_by_analogy": true}], "energy_above_that_mixture_meV_per_atom": 85}, "run_times": {"relaxation_and_ground_state": ["The learned potential PET-OMat, first guess at the structure, which DFT may not use (12 atoms): 9 s on 4 vCPUs (Intel Xeon).", "r²SCAN single point, 4 runs (12 atoms, spin-polarised): from 31 s (64 k-points) to 2.7 min (256 k-points, light settings) on 4 vCPUs (AMD EPYC), summing to 6.8 min.", "r²SCAN relaxation, 5 runs (spin-polarised): from 27 s (12 atoms, 256 k-points, 6 steps) to 54 s (24 atoms, 128 k-points, 6 steps) on 16 vCPUs (AMD EPYC), summing to 3.6 min.", "r²SCAN single point, 7 runs (12 atoms, 256 k-points, light settings): from 15 s to 47 s (spin-polarised) on 4 vCPUs (AMD EPYC), summing to 3.4 min.", "r²SCAN single point, 15 runs (spin-polarised): from 17 s to 54 s (both of those: 24 atoms, 128 k-points, light settings) on 16 vCPUs, summing to 7.4 min.", "r²SCAN single point with band energies (12 atoms, 512 k-points, bands at 150 k-points, spin-polarised): 37 s on 16 vCPUs (AMD EPYC).", "Together these used 3.8 vCPU-hours."]}}